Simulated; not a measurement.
{"formula": "Zr6RuN", "space_group": "P-1", "property": "relaxed structure and formation energy", "method": {"name": "r²SCAN", "program": "dft", "known_error": "On alloys and other crystals with few anions or none in our tests, it missed measured formation enthalpies by 0.05 eV per atom and volumes by 1.5% on average. Its competing phases and elements may have used any of our builds. Put on one zero, their energies agreed within 0.13 meV per atom in nine of ten, but about one magnetic run in fifty ended in another state."}, "notes": ["A learned potential took the relaxation's first steps, and DFT finished it. No distortion of lower symmetry was looked for, except any that an order of spins or orbitals brings, so the crystal may be unstable against one.", "The hull is built from a list of measured and predicted phases of these elements, in the same method. Most of those were relaxed by a learned potential and then loosely by DFT, which in a few left the potential's cell as it was.", "In our tests the cohesive energies of 22 transition metals missed by 0.4 eV per atom on average, and a compound carries its elements' errors in proportion.", "The states at the Fermi level are averaged over about 0.1 eV.", "A label such as Zr1 counts that element's sites, in the structure's order.", "The formation energy is relative to ω-Zr (lower in r²SCAN than its usual form), hcp Ru and N₂ molecules.", "Our list of phases has no other structure of this formula, so none was compared."], "values": {"formation_energy_eV_per_atom": -0.637, "energy_above_hull_meV_per_atom": 61, "cohesive_energy_eV_per_atom": 6.29, "band_gap_eV": 0.0, "states_at_fermi_level_per_eV_per_atom": 0.55, "unenhanced_sommerfeld_coefficient_mJ_per_K2_per_mol_of_atoms": 1.3, "density_g_per_cm3": 7.1, "volume_Å3_per_atom": 19.36, "magnetic_order": "none", "dimensions_of_bonding": 3, "is_polar": false, "nearest_neighbours_Å": {"Zr–N": 2.2, "Zr–Ru": 2.6}, "neighbours": {"Zr1": "1 N at 2.20 Å, 1 Ru at 2.60 Å and 10 Zr at 2.78 to 3.42 Å", "Zr2": "1 N at 2.24 Å, 1 Ru at 2.79 Å and 11 Zr at 2.94 to 3.43 Å", "Zr3": "1 N at 2.34 Å, 2 Ru at 3.01 and 3.15 Å and 12 Zr at 3.15 to 3.48 Å", "Ru": "8 Zr at 2.60 to 3.15 Å [cube]", "N": "6 Zr (2 at 2.20, 2 at 2.24 and 2 at 2.34 Å) [NZr₆ octahedron, angles 87 to 93°]"}, "lowest_mixture_of_other_formulas": [{"formula": "Zr4N", "space_group": "Cmce", "share_of_atoms": 0.625, "formation_energy_eV_per_atom": -0.83, "structure_is_from": "Alexandria"}, {"formula": "ZrRu", "space_group": "Pm-3m", "share_of_atoms": 0.25, "formation_energy_eV_per_atom": -0.72, "structure_is_from": "the Materials Project"}, {"formula": "Zr", "share_of_atoms": 0.125}], "energy_above_that_mixture_meV_per_atom": 61}, "structure": {"cell": {"a": 5.079, "b": 5.749, "c": 5.855, "alpha": 97.48, "beta": 113.6, "gamma": 90.95}, "sites": [["Zr", "2i", 0.1098, 0.6373, 0.2369], ["Zr", "2i", 0.2584, 0.1759, 0.513], ["Zr", "2i", 0.4376, 0.7137, 0.8406], ["Ru", "1a", 0, 0, 0], ["N", "1h", 0.5, 0.5, 0.5]], "relaxed_in": "r²SCAN", "before_relaxation": {"source": "a calculated one from the Alexandria database", "space_group": "P-1", "cell": {"a": 5.092, "b": 5.77, "c": 5.876, "alpha": 97.78, "beta": 113.39, "gamma": 90.77}, "sites": [["Zr", "2i", 0.1064, 0.6343, 0.2391], ["Zr", "2i", 0.2612, 0.174, 0.5128], ["Zr", "2i", 0.4355, 0.7143, 0.8425], ["Ru", "1a", 0, 0, 0], ["N", "1h", 0.5, 0.5, 0.5]]}}, "notes_on_the_results": {"notes": ["No lower state came from starting with parallel spins."]}, "run_times": {"relaxation_and_ground_state": ["The learned potential PET-MAD, first guess at the structure, which DFT may not use (8 atoms): 13 s on 4 vCPUs (AMD EPYC).", "r²SCAN single point, 2 runs (8 atoms): 20 s (210 k-points, light settings) and 41 s (64 k-points, spin-polarised) on 4 vCPUs (Intel Xeon).", "r²SCAN single point, 3 runs (8 atoms): from 5 s to 22 s (both of those: 210 k-points, spin-polarised, light settings) on 16 vCPUs, summing to 44 s.", "r²SCAN relaxation, 2 runs (8 atoms): 15 s (288 k-points, 7 steps) and 42 s (640 k-points, 5 steps) on 16 vCPUs.", "r²SCAN single point with band energies (8 atoms, 336 k-points, bands at 775 k-points): 11 s on 16 vCPUs (AMD EPYC).", "Together these used 35 vCPU-minutes."]}}